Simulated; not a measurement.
{"formula": "CrNbO4", "space_group": "C2/m", "property": "magnetic ground state among collinear orders", "method": {"name": "r²SCAN+U (U = 1 eV on Cr)", "program": "dft", "known_error": "On oxides and halides with a U in our tests, it told rightly whether a magnet has a net moment or is an antiferromagnet in 158 of 184, missed measured ordered moments by 0.3 μB on average, and gave an order to 10 of 11 that really have none. Its competing phases and elements may have used one too. Put on one zero, their energies agreed within 0.13 meV per atom in nine of ten, but about one magnetic run in fifty ended in another state."}, "notes": ["The moments are spins alone, and a site's is that within a sphere whose radius is about 0.4 of its atom's shortest bond.", "In our tests on oxides, the gap in r²SCAN with a U missed measured ones by 0.5 eV on average, and was about as often too wide as too narrow."], "caution": "Some of these results are doubtful; see the notes after them.", "structure": {"cell": {"a": 12.337, "b": 3.871, "c": 6.605, "beta": 107.78}, "sites": [["Cr", "4i", 0.204, 0, 0.32], ["Nb", "4i", 0.1044, 0, 0.7305], ["O", "4i", 0.0545, 0, 0.3624], ["O", "4i", 0.1423, 0, 0.0143], ["O", "4i", 0.2606, 0, 0.643], ["O", "4i", 0.3631, 0, 0.3008]], "relaxed_in": "r²SCAN+U (U = 1 eV on Cr)", "starting_structure": "a calculated one from the Open Quantum Materials Database"}, "values": {"magnetic_order": "antiferromagnetic", "kind_of_order_is_decided_in_this_method": true, "net_moment_μB_per_formula_unit": 0.0, "site_moments_μB": {"Cr": [2.38, -2.38]}, "list_of_orders": [{"order": "the ground state's order (spins opposed in none of the Cr–Cr pairs at 3.01 Å, none at 3.87 Å, all at 5.08 Å and all at 5.50 Å)", "energy_meV_per_magnetic_atom": -2.0}, {"order": "spins opposed in none of the Cr–Cr pairs at 3.01 Å, none at 3.87 Å, all at 5.08 Å and none at 5.50 Å", "energy_meV_per_magnetic_atom": -1.7}, {"order": "parallel spins", "energy_meV_per_magnetic_atom": 0}, {"order": "spins opposed in all of the Cr–Cr pairs at 3.01 Å, none at 3.87 Å, all at 5.08 Å and all at 5.50 Å", "energy_meV_per_magnetic_atom": 0.9}, {"order": "spins opposed in half of the Cr–Cr pairs at 3.01 Å, all at 3.87 Å, half at 5.08 Å and none at 5.50 Å", "energy_meV_per_magnetic_atom": 13.0}]}, "ground_state": {"method": "r²SCAN+U", "program": "dft", "energy_above_hull_meV_per_atom": 0}, "notes_on_the_results": {"notes": ["By their coarse meshes of k-points, the list's energies can be several meV off.", "Spins are parallel out to 3.87 Å, and opposed in all of the Cr–Cr pairs at 5.08 Å and in all at 5.50 Å. The spins form (001) layers 2.3 to 4.0 Å apart, two up and two down. The pairs that O bridges at over 140° are Cr–O–Cr at 3.87 Å (155°), all parallel.", "This is the lowest state found from 13 collinear starts. The list's distances and energies, per Cr, are from rougher runs with fewer k-points, on the structure relaxed from parallel spins. With the full k-points, and relaxed only where that promised a gain, this state lies 2.0 meV per Cr below parallel spins. Relaxing this order promised next to no gain, so its structure is the one to which the parallel start relaxed. The list leaves out further states, from +1.1 up."]}}